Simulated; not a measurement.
{"formula": "Nd3RuO7", "space_group": "Amm2", "property": "relaxed structure and formation energy", "method": {"name": "r²SCAN", "program": "our DFT code", "known_error": "On compounds of trivalent lanthanides with 4f in the core in our tests, it missed measured volumes by 1.5% and five formation enthalpies by 0.1 eV per atom on average. Its competing phases and elements may have used any of our builds. Put on one zero, their energies agreed within 0.13 meV per atom in nine of ten, but about one magnetic run in fifty ended in another state."}, "notes": ["A learned potential took the relaxation's first steps, and DFT finished it. No distortion of lower symmetry was looked for, except any that an order of spins or orbitals brings, so the crystal may be unstable against one.", "The hull is built from a list of measured and predicted phases of these elements, in the same method. Most of those were relaxed by a learned potential and then loosely by DFT, which in a few left the potential's cell as it was.", "A label such as Nd1 counts that element's sites, in the structure's order.", "The formation energy is relative to double hcp Nd, hcp Ru and O₂ molecules.", "Nd is calculated as trivalent, with its 4f electrons held in the core, so their moment and levels are left out. Its PAW file is pslibrary's, regenerated with an added f projector that was set by agreement with VASP.", "Holding 4f in the core leaves false steps in formation energy from one lanthanide to the next. In our tests against measurement, and relative to La₂O₃, the sesquioxides in plain r²SCAN are bound too weakly by 0.4 eV for each Pr, 0.25 for Nd and 0.1 for Sm, and too strongly by up to 0.1 for Tb to Er and 0.2 for Tm. Gd's and Lu's, with 4f in the valence, are 0.15 and 0.2 too weak on that scale. The steps are smaller in alloys. The energy above the hull mostly cancels these steps. A frozen 4f shell overstates the lanthanides' contraction. In our r²SCAN tests against measured cells, insulators' volumes were typically 2% too large with Pr or Nd and 1 to 2% too small with Dy to Tm, against 0.5% too large with Y, La or Lu.", "Its gap is called direct or indirect in the zone of the magnetic cell, which is twice as large as the crystal's primitive cell and folds its bands.", "The calculation leaves out spin–orbit coupling, which is strong on Ru, and can change or remove the moments, and with them the order and any gap.", "r²SCAN can choose the wrong magnetic order, or give one to a crystal that really has none."], "caution": "Some of these results are doubtful; see the notes after them.", "values": {"formation_energy_eV_per_atom": -2.917, "energy_above_hull_meV_per_atom": 0, "band_gap_eV": 1.25, "gap_is_direct": false, "least_direct_gap_eV": 1.33, "density_g_per_cm3": 6.97, "volume_Å3_per_atom": 14.0, "magnetic_order_without_4f_moments": "antiferromagnetic", "kind_of_order_is_decided_in_this_method": true, "net_moment_without_4f_moments_μB_per_formula_unit": 0.0, "dimensions_of_bonding": 3, "is_polar": true, "nearest_neighbours_Å": {"Ru–O": 1.92, "Nd–O": 2.28}, "neighbours": {"Nd1": "8 O (6 at 2.37 to 2.50 and 2 at 3.07 Å) [1 more O at 3.42 Å]", "Nd2 and Nd3": "7 O at 2.28 to 2.58 Å [distorted NdO₇ pentagonal bipyramid; more O from 3.30 Å]", "Ru": "6 O at 1.92 to 1.99 Å [RuO₆ octahedron, angles 85 to 94°]", "O1 and O2": "2 Ru at 1.97 to 1.98 Å (141 to 146° apart) and 2 Nd at 2.55 to 2.58 Å", "O3 and O4": "4 Nd at 2.28 to 2.40 Å", "O5": "1 Ru at 1.99 Å and 3 Nd (1 at 2.43, 1 at 2.49 and 1 at 2.50 Å)", "O6": "1 Ru at 1.92 Å and 3 Nd (1 at 2.43, 1 at 2.47 and 1 at 3.07 Å)"}, "shortest_distances_of_other_pairs_Å": {"Nd–Ru": 3.38, "Nd–Nd": 3.72, "Ru–Ru": 3.73}, "lowest_mixture_of_other_formulas": [{"formula": "Nd5Ru2O12", "space_group": "C2/m", "share_of_atoms": 0.864, "formation_energy_eV_per_atom": -2.882, "structure_is_by_analogy": true}, {"formula": "Nd2O2(O2)", "space_group": "C2/m", "share_of_atoms": 0.136, "formation_energy_eV_per_atom": -3.077, "structure_is_from": "the Materials Project"}], "energy_above_that_mixture_meV_per_atom": -8}, "structure": {"cell": {"a": 7.514, "b": 10.922, "c": 7.504}, "sites": [["Nd", "4c", 0.2475, 0, 0], ["Nd", "4d", 0, 0.2184, 0.3386], ["Nd", "4e", 0.5, 0.2252, 0.7234], ["Ru", "4c", 0.2515, 0, 0.5347], ["O", "2a", 0, 0, 0.4583], ["O", "2b", 0.5, 0, 0.6216], ["O", "4d", 0, 0.1331, 0.0582], ["O", "4e", 0.5, 0.1308, 0.0027], ["O", "8f", 0.2111, 0.1248, 0.7229], ["O", "8f", 0.2934, 0.127, 0.3628]], "relaxed_in": "r²SCAN", "before_relaxation": {"source": "a calculated one from the Materials Project", "space_group": "Cmcm", "cell": {"a": 10.968, "b": 7.369, "c": 7.529}, "sites": [["Nd", "4a", 0, 0, 0], ["Nd", "8g", 0.2204, 0.3123, 0.25], ["Ru", "4b", 0, 0.5, 0], ["O", "4c", 0, 0.417, 0.25], ["O", "8g", 0.1311, 0.0299, 0.25], ["O", "16h", 0.1251, 0.3159, 0.5416]]}}, "notes_on_the_results": {"notes": ["The crystal's relaxation began in space group Cmcm with 22 atoms in the primitive cell, and didn't keep that symmetry.", "Through its 8 O, Nd1 shares edges with 10 Nd and 2 Ru. Through their 7 O, Nd2 and Nd3 each share edges with 6 Nd and 2 Ru, and corners with 3 Nd and 2 Ru. Through its 6 O, Ru shares edges with 6 Nd, and corners with 4 Nd and 2 Ru (Ru–O–Ru 141 to 146°).", "Another structure of this formula, one from the Materials Project in space group Cmcm, lies 1 meV per atom above the crystal, which counts as a tie, and has nearly the same volume.", "The pattern of the opposed spins is in doubt, since the order that was lowest in rougher runs seems to lack a change of structure by which the ground state gained.", "Without a U, the gap in r²SCAN of a compound with moments on an open d shell can be several times too narrow."]}, "run_times": {"relaxation_and_ground_state": ["The learned potential PET-OMat, first guess at the structure, which DFT may not use (22 atoms): 11 s on 4 vCPUs (Intel Xeon).", "Our DFT code, r²SCAN single point, 4 runs (22 atoms): from 16 s (60 k-points, light settings) to 40 s (60 k-points, spin-polarised, light settings) on 4 vCPUs (AMD EPYC), summing to 1.9 min.", "Our DFT code, r²SCAN single point, 18 runs (spin-polarised): from 10 s (22 atoms, 72 k-points, light settings) to 2.5 min (44 atoms, 96 k-points) on 16 vCPUs (AMD EPYC), summing to 12 min.", "Our DFT code, r²SCAN relaxation, 4 runs (spin-polarised): from 17 s (22 atoms, 60 k-points, 5 steps) to 94 s (44 atoms, 24 k-points, 8 steps) on 16 vCPUs (AMD EPYC), summing to 3.7 min.", "Our DFT code, r²SCAN single point with band energies, 2 runs (44 atoms, 96 k-points, spin-polarised): 2.6 min (bands at 61 k-points) and 3.2 min (bands at 27 k-points) on 16 vCPUs (AMD EPYC).", "Together these used 5.8 vCPU-hours."]}}